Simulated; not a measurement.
{"formula": "LaCo2Ga2B", "space_group": "P4/mmm", "property": "magnetocrystalline anisotropy and orbital moments", "method": {"name": "r²SCAN with spin–orbit coupling, in the projected form, by second variation, summed by tetrahedra, without the spins' canting", "program": "dft", "known_error": "On 20 ferromagnetic metals in our tests, given their measured structures and orders, it had the measured easy direction for 16 and the anisotropy constant within a factor of two for 10, but another order can reverse its sign. r²SCAN has no unique form for spins that can tilt. On 60 random magnets with small cells, in the DFT code but with smearing, older PAW data and coarser k-meshes, the spin–orbit part in its multicollinear form, which we trust less, differed from the projected form's by a median of 21%, and had the other sign for 6."}, "notes": ["The anisotropy is for 0 K, and includes the dipolar energy. We haven't tested the orbital moments against measurements.", "The remaining notes are on the crystal's structure and ground state.", "r²SCAN puts the magnetic metals Cr, Fe and Co too low in energy beside many of their compounds, so one that has been made can seem unstable, most of all where that element is among its competing phases.", "r²SCAN can give a metal moments that are too large, or that the real one lacks, and can choose the wrong order."], "values": {"anisotropy_constant_MJ_per_m3": -0.15, "anisotropy_energy_meV_per_magnetic_atom": -0.041, "easy_plane_at_right_angles_to": "c", "direction_is_clear_of_the_k_point_error": true, "field_that_turns_it_out_of_the_plane_T": 1.6, "spin_magnetisation_T": 0.23, "orbital_moments_μB": {"spins along c": {"La": -0.004, "Co": 0.03, "B": -0.005}, "spins along a": {"La": 0.005, "Co": 0.039, "B": 0.0}}}, "structure": {"cell": {"a": 4.009, "c": 5.648}, "sites": [["La", "1a", 0, 0, 0], ["Co", "2e", 0, 0.5, 0.5], ["Ga", "2h", 0.5, 0.5, 0.2493], ["B", "1b", 0, 0, 0.5]], "relaxed_in": "r²SCAN", "starting_structure": "a calculated one from the Alexandria database"}, "ground_state": {"method": "r²SCAN", "program": "dft", "energy_above_hull_meV_per_atom": 81, "magnetic_order": "ferromagnetic"}, "notes_on_the_results": {"notes": ["Spin–orbit coupling is added to the collinear state by second variation. In r²SCAN the spin moments within atomic spheres are La 0.05, Co 0.90, B −0.04 μB.", "The spins lie in the plane at right angles to c. Along c they cost 0.041 meV per magnetic atom more, so K = −0.145 MJ/m³, to within about 0.019 from the k-points and how they are summed.", "In meV per magnetic atom, the energy along a less that along c is made of −0.0257 from spin–orbit coupling in second variation with smearing, −0.0108 from removing the smearing and −0.0047 from the dipolar fields between the atoms (without a sample's shape). Half the change in each element's spin–orbit energy is La +0.0352, Co −0.0553, Ga −0.0039, B −0.0001. That splits what two elements cause together equally between them, and would add up to the first part if second order were exact.", "Orbital moments are means over a site's atoms, projected on orthogonalised (Löwdin) atomic orbitals, in second variation, and positive where parallel to the atom's spin.", "As a magnet it has no easy axis, and so no magnetic hardness.", "The dipolar part is summed over the spin density of the run without spin–orbit coupling. It leaves out each atom's field on itself, taking an atom to be all the points that lie nearest to it. With touching spheres as the atoms, it would be −0.0042 meV per magnetic atom, in place of −0.0047.", "In its projected form, r²SCAN sees the spin density only along the direction that is being tested, so a tilt of the spins away from that direction has no exchange field. Symmetry lets the spins cant when they lie along some of these directions. The projected form leaves out the energy of that canting, which can exceed the whole anisotropy, and reverse its sign.", "The finest k-mesh has 4,536 points. The directions' energies are summed on it by tetrahedra, which have no smearing but converge more slowly with the k-mesh. The density, the spin and orbital moments and the elements' shares have a Gaussian smearing of 0.1 eV. The PAW data and the cutoff, of 561 eV, are the defaults of the DFT code."]}, "run_times": {"this_property": ["r²SCAN single point (6 atoms, 567 k-points, spin-polarised): 32 s on 4 vCPUs (Intel Xeon).", "NumPy and SciPy, dipolar sum over the spin density: 5 s on 4 vCPUs (Intel Xeon).", "r²SCAN single point with force-theorem magnetic anisotropy, continued from the converged state (6 atoms, 567 k-points, 4,536-point k-mesh for the non-self-consistent bands, spin-polarised): 5.0 min on 4 vCPUs (Intel Xeon).", "Together these used 22 vCPU-minutes."]}}